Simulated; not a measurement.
{"formula": "Tl4RhSbCl12", "space_group": "P4/mmm", "property": "band gap", "method": {"name": "HSE06, without phonons or spin–orbit coupling, but for the values that name the coupling", "program": "dft", "known_error": "In our tests on 13 compounds of Ru, Rh or Os without moments, to which it gave under 2.3 eV, HSE06's gap was always wider than the measured one, by 0.35 eV on average."}, "notes": ["Whether the gap is direct is left open, since the calculated cell is nearly 2 copies of a smaller one, whose bands it folds together.", "The change that spin–orbit coupling makes to the gap is from HSE06 made self-consistent with it.", "In our tests on five halides of Tl or Pb, HSE06's gap with the coupling was 0.4 to 1.0 eV narrower than the measured one."], "structure": {"cell": {"a": 6.86, "c": 9.892}, "sites": [["Tl", "4i", 0, 0.5, 0.2184], ["Rh", "1a", 0, 0, 0], ["Sb", "1d", 0.5, 0.5, 0.5], ["Cl", "2g", 0, 0, 0.2373], ["Cl", "2h", 0.5, 0.5, 0.2566], ["Cl", "4j", 0.2416, 0.2416, 0], ["Cl", "4k", 0.2544, 0.2544, 0.5]], "relaxed_in": "r²SCAN+rVV10", "starting_structure": "a guess, made by putting other elements into another crystal's structure, and relaxing or resizing it with learned potentials"}, "values": {"band_gap_eV": 1.47, "gap_type": null, "least_direct_gap_eV": null, "band_gap_with_spin_orbit_eV": 1.42}, "ground_state": {"method": "r²SCAN+rVV10", "program": "dft", "energy_above_hull_meV_per_atom": 0, "band_gap_eV": 0.52, "band_gap_with_spin_orbit_eV": 0.46, "magnetic_order": "none"}, "run_times": {"this_property": ["HSE06 single point (18 atoms, 32 k-points): 14 s on 16 vCPUs (AMD EPYC).", "HSE06 single point with band energies (18 atoms, 8 k-points, bands at 1 k-point): 13 s on 16 vCPUs (AMD EPYC).", "HSE06+SOC single point with band energies (18 atoms, 8 k-points, bands at 1 k-point): 60 s on 32 vCPUs (Intel Xeon).", "Together these used 39 vCPU-minutes."]}}